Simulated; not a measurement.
{"formula": "Mg4Au5Ge", "space_group": "P4/mmm", "property": "optical response and colour of a metal", "method": {"name": "r²SCAN", "program": "dft", "known_error": "In our tests on 21 metals, its reflectance near 633 nm missed the measured one by 4 percentage points in the median, but by 19 to 28 in copper, TiN and AuAl₂, and in an earlier test by 38 in VN."}, "notes": ["The spectrum is that of independent particles, without local fields or spin–orbit coupling. The free electrons' damping isn't calculated, but taken as 0.1 eV. The transitions between bands are smeared by 0.1 eV, and their lifetimes, which would smooth peaks and dips, are left out.", "A reflectance is a flat surface's at normal incidence, and the colour is that of its mirror reflection in daylight. They and ε are means over polarisations. The film is free-standing and has that mean ε, and the sunlight is AM1.5G. The sphere is far smaller than the wavelength, and a value for a range is a mean over photon energy.", "r²SCAN puts the filled d bands of Au too high, so any transitions from them begin too low, in a true metal by some tenths of an eV.", "The lowest plasmon is taken as the first energy at which ε₁ rises through zero with an ε₂ under 2, or under 5 if that zero is sharp. The strongest peak of energy loss can lie far higher. Over 8 eV ε₁ often grazes zero, so the plasmon can be many eV wide, and another zero could have counted. Its energy hasn't been tested against measurement."], "values": {"unscreened_plasma_energy_of_free_electrons_eV": 6.69, "least_unscreened_plasma_energy_over_polarisations_eV": 5.9, "polarisation_of_plasmon_and_onset": "across c", "lowest_plasmon_eV": 8.92, "interband_onset_eV": null, "reflectance_percent": {"450 nm": 80, "550 nm": 79, "633 nm": 80, "650 nm": 80}, "permittivity_at_633_nm": {"ε1": -25, "ε2": 20}, "interband_ε2": {"0.5 eV": 107, "0.75 eV": 72, "1 eV": 45, "1.25 eV": 45, "1.5 eV": 35, "2 eV": 18, "3 eV": 5.9, "5 eV": 3.7}, "plasmonic_quality_−ε1/ε2_at_633_nm": 1.3, "colour_CIELAB": {"L*": 92, "a*": 0, "b*": 0, "C*": 0}, "sunlight_absorbed_by_an_opaque_piece_percent": 19, "daylight_through_a_10_nm_film_percent": 19, "width_of_hyperbolic_range_eV": 0.0, "absorption_of_a_small_sphere_in_water_um2_per_um3": {"400 to 700 nm": 10, "700 to 1350 nm": 2.2}, "mean_interband_ε2_from_800_to_2500_nm": 56}, "structure": {"cell": {"a": 3.34, "c": 15.803}, "sites": [["Mg", "2g", 0, 0, 0.1002], ["Mg", "2g", 0, 0, 0.3013], ["Au", "1c", 0.5, 0.5, 0], ["Au", "2h", 0.5, 0.5, 0.201], ["Au", "2h", 0.5, 0.5, 0.3977], ["Ge", "1b", 0, 0, 0.5]], "relaxed_in": "r²SCAN", "starting_structure": "a calculated one from the Alexandria database"}, "ground_state": {"method": "r²SCAN", "program": "dft", "energy_above_hull_meV_per_atom": 70, "magnetic_order": "none"}, "notes_on_the_results": {"notes": ["The free electrons' plasma energy is 6.69 eV (7.1 across c and 5.9 along c). The plasmon is given for light polarised across c, where the crystal conducts best. With the transitions between bands, the lowest plasmon lies at 8.92 eV, where that polarisation's ε₁ rises through zero and ε₂, with the free electrons' part, is 2.0.", "For light polarised across c, the ε₂ of the transitions between bands is already over 1 at 0.3 eV, the lowest energy that is looked at, so no onset is given. A clear window, in which it stays under 1 just above the plasmon, is looked for only where the plasmon lies under 5 eV.", "At 633 nm, depending on the polarisation, it reflects 83% across c and 75% along c, a contrast of 8 points.", "The absorption of a small sphere of it in water has no strong, clear peak between 0.5 and 5 eV, but rises to 124 μm² per μm³ by 5 eV. The sphere's plasmon needs ε₁ near −3.5 and a small ε₂."]}, "run_times": {"this_property": ["r²SCAN single point with independent-particle optics (10 atoms, 324 k-points, 162-point k-mesh for the optics, 130 bands, k·p interpolation between the k-points): 65 s on 4 vCPUs (AMD EPYC)."]}}